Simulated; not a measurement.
{"formula": "C7H5FN2S", "space_group": "P2_1/c", "property": "relaxed structure and formation energy", "method": {"name": "r²SCAN+rVV10", "program": "dft", "known_error": "On molecular and organic crystals with hydrogen in our tests, none with a Hubbard U, it put 14 formation energies 0.1 eV per atom below their measured enthalpies, and made volumes 5% too small, on average. Its competing phases and elements may have used any of our builds. Put on one zero, their energies agreed within 0.13 meV per atom in nine of ten, but about one magnetic run in fifty ended in another state."}, "notes": ["The hull is built from a list of measured and predicted phases of these elements, in the same method. Most of those were relaxed by a learned potential and then loosely by DFT, which in a few left the potential's cell as it was.", "The formation energy leaves out zero-point energy, which matters with so much hydrogen, and in our tests those of compounds rich in N–H bonds lay 0.06 to 0.19 eV per atom below their measured enthalpies.", "The cohesive energy is relative to free atoms, and not to free molecules.", "An organic compound can lie far above the hull and still keep, since its bonds change only over high barriers.", "The groups are judged by their atoms' distances, and leave out bonds to metals.", "A label such as C1 counts that element's sites, in the structure's order.", "The formation energy is relative to graphite, H₂ molecules, N₂ molecules, orthorhombic S₈ and F₂ molecules.", "Our list of phases has no other structure of this formula, so none was compared.", "In a crystal of molecules, the gap in r²SCAN+rVV10 was typically 35 to 45% narrower than by G₀W₀ in our tests."], "structure": {"cell": {"a": 14.822, "b": 3.831, "c": 11.622, "beta": 92.26}, "sites": [["C", "4e", 0.0906, 0.17, 0.1281], ["C", "4e", 0.2163, 0.5388, 0.5578], ["C", "4e", 0.254, 0.102, 0.1611], ["C", "4e", 0.2727, 0.7052, 0.4818], ["C", "4e", 0.3454, 0.078, 0.1907], ["C", "4e", 0.3645, 0.7296, 0.5092], ["C", "4e", 0.3982, 0.59, 0.6123], ["H", "4e", 0.0138, 0.5686, 0.806], ["H", "4e", 0.0431, 0.6724, 0.4256], ["H", "4e", 0.2444, 0.6814, 0.9031], ["H", "4e", 0.3753, 0.1876, 0.2691], ["H", "4e", 0.4102, 0.6407, 0.9527], ["N", "4e", 0.0019, 0.2318, 0.1416], ["N", "4e", 0.1239, 0.0024, 0.042], ["S", "4e", 0.1693, 0.2075, 0.739], ["F", "4e", 0.4877, 0.6221, 0.638]], "relaxed_in": "r²SCAN+rVV10", "before_relaxation": {"source": "a measured one from the Crystallography Open Database", "space_group": "P2_1/c", "cell": {"a": 14.861, "b": 3.98, "c": 11.926, "beta": 93.21}, "sites": [["C", "4e", 0.0921, 0.164, 0.1288], ["C", "4e", 0.2154, 0.5417, 0.5598], ["C", "4e", 0.2549, 0.0956, 0.1595], ["C", "4e", 0.2697, 0.7049, 0.4857], ["C", "4e", 0.3466, 0.0714, 0.1865], ["C", "4e", 0.3613, 0.73, 0.5108], ["C", "4e", 0.3967, 0.5937, 0.6102], ["H", "4e", 0.0193, 0.6013, 0.8154], ["H", "4e", 0.0383, 0.6868, 0.417], ["H", "4e", 0.2444, 0.7031, 0.9195], ["H", "4e", 0.3727, 0.1616, 0.2525], ["H", "4e", 0.3985, 0.6633, 0.9617], ["N", "4e", 0.0037, 0.2276, 0.1429], ["N", "4e", 0.1226, 0.0013, 0.0449], ["S", "4e", 0.172, 0.2178, 0.7355], ["F", "4e", 0.4868, 0.6251, 0.6338]]}}, "values": {"formation_energy_eV_per_atom": -0.154, "energy_above_hull_meV_per_atom": 244, "cohesive_energy_eV_per_atom": 5.1, "band_gap_eV": 3.47, "gap_is_direct": false, "least_direct_gap_eV": 3.54, "density_g_per_cm3": 1.69, "volume_Å3_per_atom": 10.3, "magnetic_order": "none", "covalent_groups_of_non_metals_per_formula_unit": {"C7H5FN2S": 1}, "dimensions_of_bonding": 0, "is_polar": false, "nearest_neighbours_Å": {"H–N": 1.01, "C–H": 1.08, "C–N": 1.3, "C–F": 1.35, "C–C": 1.38, "C–S": 1.74}, "neighbours": {"C1": "2 N at 1.30 and 1.35 Å (125° apart) and 1 S at 1.77 Å", "C2": "1 N at 1.38 Å and 2 C at 1.39 and 1.41 Å", "C3": "2 C at 1.39 and 1.41 Å (122° apart) and 1 S at 1.74 Å", "C4, C5 and C6": "1 H at 1.08 Å and 2 C at 1.38 to 1.39 Å (C–C–C 116 to 120°)", "C7": "1 F at 1.35 Å and 2 C at 1.38 and 1.39 Å", "H1": "1 N at 1.01 Å, facing 1 N at 2.23 Å (N–H···N 153°)", "H2": "1 N at 1.03 Å, facing 1 N at 1.89 Å (N–H···N 172°)", "H3, H4 and H5": "1 C at 1.08 Å", "N1": "2 H at 1.01 and 1.03 Å (118° apart) and 1 C at 1.35 Å", "N2": "2 C at 1.30 and 1.38 Å (111° apart)", "S": "2 C at 1.74 and 1.77 Å (89° apart)", "F": "1 C at 1.35 Å"}, "lowest_mixture_of_other_formulas": [{"formula": "C", "share_of_atoms": 0.438}, {"formula": "NH4F", "space_group": "P-43m", "share_of_atoms": 0.375, "formation_energy_eV_per_atom": -0.962, "structure_is_from": "our own calculations"}, {"formula": "(NH4)2S5", "space_group": "P2_1/c", "share_of_atoms": 0.117, "formation_energy_eV_per_atom": -0.3, "structure_is_from": "the Materials Project"}, {"formula": "N2", "space_group": "P4_2/mnm", "share_of_atoms": 0.047, "formation_energy_eV_per_atom": -0.047, "structure_is_from": "the Materials Project"}, {"formula": "S", "share_of_atoms": 0.023}], "energy_above_that_mixture_meV_per_atom": 244}, "measured": ["Measured at an unlisted temperature: a = 14.861 Å, b = 3.980 Å, c = 11.926 Å and β = 93.21° (Acta Crystallographica C, 1997; COD 2005966). The relaxed volume is 6.4% smaller. In the measured cell, the relaxed fractional coordinates put every atom but H within 0.08 Å of its measured place, and every H within 0.23 Å. A measured place of H is often rough, above all where it was found with X-rays, which hardly see H and put it too near the atom that it is bonded to."], "notes_on_the_results": {"notes": ["DFT reaches this structure both by itself and after a learned potential has taken the relaxation's first steps. No distortion of lower symmetry was looked for, except any that an order of spins or orbitals brings, so the crystal may be unstable against one.", "Its volume ends 6% smaller than in the measured structure from which it began. The calculation leaves out thermal and zero-point expansion.", "The strongest bonds, judged by their lengths, form separate C₇H₅N₂SF groups, and the shortest contact between those is H–N at 1.89 Å. Between atoms other than H it is N–N at 2.92 Å.", "The NH₄F in the mixture lies 11 meV per atom below a measured form, which is in space group P6_3mc (COD 2107259).", "No moments survive from a start with parallel spins.", "The band gap is indirect, from the zone-boundary point k = (0.5, 0, 0) to a point near k = (0.5, 0.39, 0). The least direct gap lies at the zone-boundary point k = (0.5, 0, 0). Here k is in the reciprocal axes of the conventional cell."]}, "run_times": {"relaxation_and_ground_state": ["The learned potential PET-MAD, first guess at the structure, which DFT may not use (64 atoms): 60 s on 4 vCPUs (AMD EPYC).", "r²SCAN+rVV10 single point, 2 runs (64 atoms, 12 k-points, spin-polarised): 9 to 12 s each on 16 vCPUs (AMD EPYC).", "r²SCAN+rVV10 relaxation, 5 runs (64 atoms): from 9 s (18 k-points, 2 steps) to 51 s (12 k-points, 13 steps) on 16 vCPUs, summing to 2.5 min.", "r²SCAN+rVV10 single point with band energies, 2 runs (64 atoms, 18 k-points): 15 s (bands at 14 k-points) and 41 s (bands at 48 k-points) on 16 vCPUs (Intel Xeon).", "Together these used 64 vCPU-minutes."]}}